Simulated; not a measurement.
{"formula": "Ba3Nb2O2(PO4)4", "space_group": "P-1", "property": "surface energy and band edges", "of": {"face": "(0 1 -1)", "termination": "O (out of OP), with P (out of OP) at 0.13 Å and O at 0.84 Å beneath it as cut"}, "method": {"name": "r²SCAN on a slab", "program": "dft"}, "notes": ["The cut isn't flat, but goes round some atoms.", "The cut breaks 9.4 Ba–O (2.73 to 3.13 Å) and 3.1 P–O (1.53 Å) bonds per nm², for the two new faces together.", "The slab is bare and stoichiometric. A learned potential (PET-OMat) chose its cut and starting positions, from which r²SCAN relaxed it.", "The remaining notes are on the crystal's structure and ground state.", "In a wide-gap oxide of Ti, V, Nb, Ta, Mo or W, the gap in r²SCAN is typically 0 to 15% below the measured edge of absorption, by our tests."], "caution": "Some of these results are doubtful; see the notes after them.", "values": {"surface_energy_J_per_m2": null, "ionisation_energy_eV": null, "electron_affinity_eV": null}, "structure": {"cell": {"a": 4.943, "b": 8.986, "c": 9.564, "alpha": 87.42, "beta": 79.97, "gamma": 78.92}, "sites": [["Ba", "1a", 0, 0, 0], ["Ba", "2i", 0.5056, 0.7706, 0.4067], ["Nb", "2i", 0.2339, 0.6162, 0.7714], ["P", "2i", 0.2034, 0.6306, 0.1396], ["P", "2i", 0.3188, 0.1232, 0.2793], ["O", "2i", 0.034, 0.7525, 0.2406], ["O", "2i", 0.0462, 0.1871, 0.2169], ["O", "2i", 0.0652, 0.4902, 0.1396], ["O", "2i", 0.249, 0.0676, 0.4304], ["O", "2i", 0.232, 0.5691, 0.5956], ["O", "2i", 0.2558, 0.6919, 0.9878], ["O", "2i", 0.4677, 0.2608, 0.2865], ["O", "2i", 0.4881, 0.5718, 0.1913], ["O", "2i", 0.4935, 0.0011, 0.1797]], "relaxed_in": "r²SCAN", "starting_structure": "a measured one from the Crystallography Open Database", "slab": {"atoms": 54, "thickness_A": 12.8, "surface_cell": {"a": 4.94, "b": 13.07, "gamma": 83.2}}}, "ground_state": {"method": "r²SCAN", "program": "dft", "energy_above_hull_meV_per_atom": 0, "magnetic_order": "none"}, "notes_on_the_results": {"notes": ["More than 3.5 Å below the face, neighbouring atoms move 0.8 Å against each other as the slab relaxes, so it may no longer be a piece of this crystal. So its figures are unreliable, and none is given as a value."], "on_the_method": {"known_error": "None applies, since it gives no value."}}, "run_times": {"this_property": ["The learned potential PET-OMat, first guess at the structure, which DFT may not use (27 atoms): 16 s on 4 vCPUs (AMD EPYC).", "The learned potential PET-OMat, screening and relaxations of candidate slabs, 4 runs: from 3.1 min (at most 128 atoms, 1 face) to 14 min (at most 128 atoms, 16 faces) on 16 vCPUs (Intel Xeon), summing to 27 min.", "r²SCAN relaxation in a fixed cell, 5 runs (cell with vacuum): from 48 s (54 atoms, 8 k-points, 10 steps) to 3.7 min (162 atoms, 4 k-points, 9 steps) on 16 vCPUs (AMD EPYC), summing to 8.2 min.", "r²SCAN single point, 10 runs: from 14 s (27 atoms, 45 k-points) to 1.7 min (162 atoms, 9 k-points, cell with vacuum) on 16 vCPUs (AMD EPYC), summing to 6.1 min.", "r²SCAN single point with band energies, 2 runs (cell with vacuum): 1.7 min (81 atoms, 15 k-points, bands at 29 k-points) and 4.1 min (162 atoms, 9 k-points, bands at 14 k-points) on 16 vCPUs (AMD EPYC).", "r²SCAN single point with band energies, 2 runs (27 atoms, bands at 1 k-point): 17 s (16 k-points) and 19 s (20 k-points) on 4 vCPUs (AMD EPYC).", "HSE06 single point with band energies (27 atoms, 16 k-points, bands at 1 k-point): 21 s on 16 vCPUs (AMD EPYC).", "HSE06 single point (54 atoms, 6 k-points, cell with vacuum): 19 min on 16 vCPUs (AMD EPYC).", "HSE06 single point, unfinished (108 atoms, 4 k-points, cell with vacuum): 5.0 h on 32 vCPUs (AMD EPYC).", "Together these used 178 vCPU-hours.", "These runs were for 3 cuts of its faces together."]}}